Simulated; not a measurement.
{"film": "amorphous In–Sn–Zn oxide (In:Sn:Zn = 3:1:2)", "defect": "an oxygen vacancy", "series": "Oxygen vacancies in amorphous In–Sn–Zn oxide (In:Sn:Zn = 3:1:2), from site to site", "method": "Plane-wave PAW DFT in our DFT code, at the one k-point (¼, ¼, ¼) and at the film's own fixed lattice. r²SCAN found the structures, with the middle of a smooth cutoff at 330 eV in the searches and then at 540 eV. HSE06, DD-PBE0 and HISS are single points at those structures, at 510 eV. DD-PBE0 has 1/ε∞ = 0.251 of exact exchange, by the film's calculated ε∞, and HISS is a double range-separated hybrid. An even number of electrons was relaxed without spin, and then tested for a lower magnetic state in r²SCAN, but in the hybrids only at saddles with a narrow gap. \"HSE06, relaxed\" is no single point, but has each structure converged again in HSE06. At each charge DFT relaxed starting structures about the site, and for a full shell that stayed there a learned potential proposed more. The lowest form at the site was taken, which needn't be the lowest in the cell. Where hops were searched, it then settled, step by step, into any lower minimum that it reaches with its electrons kept, either over less than 0.2 eV or, if that minimum is no hop away, by a way no higher than its lowest hop. Values are for the settled form unless they say otherwise. A vacancy lies at that O site of the perfect film which is left over when all O are matched to those by the least movement, so it can move while trapped electrons stay on some of the same metals. An ionised one often settles at another site, and its main level then includes that move. Annealing, which wasn't done, would let an ionised one find lower sites and the glass close up further about it, and so raise its levels. Where no other start held two electrons, some moved metals or an O by 1 to 3 Å to make room for them, and how fast such a form arises is unknown. A formation energy has the Fermi level at the conduction edge, counts O from ½O₂ and H from ½H₂ at rest, and has Kumagai and Oba's correction for a charge's images. A level (q/q′) is the Fermi level at which those charges tie. Levels are counted from the same method's conduction edge in the perfect cell, with its atoms at rest, so a negative one is in the gap and a positive one in the band. That edge is at Γ, from a 2×2×2 mesh. Electrons that spread over more than a quarter of the atoms are the band's, and give no value. Atoms' shares and charges, lengths and harmonic wavenumbers are r²SCAN's. A free energy adds the ideal gas and three modes for each atom that comes or goes, and no other change in the film's vibrations or edges. To see whether the glass itself had relaxed, each full shell's form was undone, with any missing O put back in the best of up to 25 holes. A form one hop away wasn't, and may include such a gain. It's the end of one of the lowest few hops, and others may end lower. A metal counts as bonded to O and to H within 2.65 and 2.45 Å for In, 2.6 and 2.35 Å for Sn and 2.5 and 2.25 Å for Zn. A bond to O is broken or made if it passes that by 0.15 Å on both sides. Coordinates are in Å from the O, the vacant site, the H or the middle of two H.", "film's_making": "The film is modelled by 6 cubic and periodic cells of 145 atoms, with no surface and no hydrogen of their own. They're fully oxidised (In at +3, Sn at +4, Zn at +2), so no cation dopes them, and they have no carriers. A learned potential cooled each from a melt, at 30 K/ps from 1,900 to 700 K, at no pressure. Its cations began mixed at random, and cells so small can't show whether they would separate. r²SCAN relaxed the cells to zero pressure, though a cube keeps a shear stress, mostly of 1 to 2 GPa, and aged them: it put a vacancy (neutral, and +2) or a proton at each O, or a hydride beside each metal atom, relaxed, undid that and relaxed again, and kept forms that were over 0.04 eV lower with no O–O or metal–metal bond. A wider search can still find lower ones. A sputtered or ALD film isn't made so, and its structure may differ.", "known_errors": "A random sample of defects was repeated, across some tens of amorphous oxides of In or Sn with various other cations. At the same structures, 34 r²SCAN levels differed in VASP by 0.03 eV, and 70 formation energies by 0.05 (root mean squares; 2 and 4% of the gap). From each method's conduction edge, 136 levels lay on average 0.53 eV higher in r²SCAN than in the RPA with G₀W₀'s edge, and 0.38 higher in HSE06 (20 and 14% of G₀W₀'s gap). DD-PBE0's and HISS's differed from the RPA's by 2 and 4% of it (root mean squares), though their gaps are 19 and 23% wider. None of those was a one-electron level, or that of a hydroxyl's own search. The following tests are of the same methods in amorphous In–Ga–Zn oxides, and not in this film. At 34 sites r²SCAN's search was repeated with twice the effort and another seed. Of their 60 forms, 49 kept their energy within 0.05 eV. Seven came out lower, by up to 0.4 eV (about 30% of r²SCAN's gap), and four higher, by up to 0.75. Forms in five compositions were relaxed again in cells eight times as large, in r²SCAN at the lower cutoff and with no new search. Some bare vacancies then gave their electrons to the band, and fell by 0.4 to 1.5 eV (30% of r²SCAN's gap or more), so the small cell can hold forms that a film wouldn't. They were all three neutral ones whose filled level lay within 0.3 eV of the conduction edge, three of 13 from there to 0.7, and seven of nine at +1 within 0.6, but none of 13 deeper forms. With electrons kept at the defect, 39 levels moved by 0.05 eV (root mean square; 4% of that gap), and 81 formation energies by 0.06, but 20 others, in which more than five atoms move over 0.5 Å, by 0.18 (15%). Where the ionised vacancy barely stays at its site, how far it settles depends on the search. ", "lab_check": "Nothing that this method gives for defects in this film has been checked against measurements. Against six measured amorphous oxides with Sn or Mg, HSE06's gaps were on average 31% too narrow, and HISS's and DD-PBE0's 12 and 15% off (root mean squares). What follows is of the same method in oxides of In, Ga and Zn alone. We found no measured thermodynamic level or formation energy of this defect in an amorphous film, so those and their trends with composition are unchecked. In crystalline ZnO, each method makes the vacancy deep, with no stable +1 charge, as is observed. Its filled level's depth there was 32% (1.0 eV) less than its absorption peak's energy in HSE06, which misses our bar of 0.8 eV, and 9 to 11% less in DD-PBE0 and HISS. With no bar set, 53 neutral vacancies' filled levels in amorphous InGaZnO₄ were compared with the mean optical depths of states in two sorts of transistor, which were put down to vacancies only by comparison with DFT. On average HSE06's were 17 and 31% too shallow, DD-PBE0's 36 and 13% too deep, and HISS's within 15%. HSE06's gap of amorphous InGaZnO₄ is 21% under measured ones, and DD-PBE0's and HISS's are 8 to 9% over.", "cell": {"atoms": "In30 Sn10 Zn20 O85", "side_Å": 12.28, "film's_density_g/cm³": 6.55}, "site": "cell 3, site 99 (InSnZn), an O that was chosen at random, apart from its cell's others", "that_O_in_the_perfect_film": {"its_metals_(and_how_many_O_each_has)": "Zn at 2.01 Å (5 O), Sn at 2.04 Å (6 O), In at 2.13 Å (6 O)", "Bader_charge_e": -1.3, "electron's_potential_energy_over_the_mean_at_O_eV": 0.13, "atoms_within_3.5_Å_xyz": "O 0.00 0.00 0.00; Zn -0.52 -0.34 1.92; Sn 0.12 1.20 -1.64; In 0.76 -1.86 -0.69; O 1.67 -0.30 -2.05; In 1.46 1.76 1.38; O 1.58 -0.06 2.33; O 1.94 1.93 -0.73; O -0.45 2.80 -0.48; O -0.59 1.67 2.34; O -1.59 0.32 -2.46; O -2.29 -1.16 1.59; O -1.23 -2.73 -1.12; O 0.46 -2.99 1.11; O 2.90 -1.49 0.04; Zn -2.29 -1.53 -2.14; Sn 3.35 0.33 -0.89"}, "cell's_gap_eV": {"r²SCAN": 1.08, "HSE06": 2.13, "DD-PBE0": 2.83, "HISS": 3.05, "HSE06, relaxed": 2.18}, "calculated_static_permittivity_in_the_correction": 14.7, "charges": [{"charge": "+2", "starting_structures": "28, of which 2 went to another place or bonding", "has_settled_at_another_O_site": {"its_metals_(and_how_many_O_each_has)": "Zn at 2.00 Å (4 O), In at 2.05 Å (5 O), In at 2.06 Å (5 O), Zn at 2.16 Å (5 O)", "Bader_charge_e": -1.29, "electron's_potential_energy_over_the_mean_at_O_eV": 0.14}, "from_the_chosen_site_Å": 2.82, "film's_change": {"furthest_move": "O by 2.66 Å", "move_over_0.5_Å": "5 O and 1 Zn", "bonds_broken": "3 In–O, 2 Sn–O and 1 Zn–O", "bonds_made": "3 In–O, 2 Sn–O and 2 Zn–O"}, "atoms_within_3.5_Å_xyz": "O -0.89 -1.03 0.60; In 1.29 -1.19 -0.06; O 1.54 0.82 -0.58; In -0.20 1.86 -0.97; Zn -2.32 -0.18 -0.43; Zn -0.40 -0.48 2.41; O -1.47 0.12 -2.20; O -2.10 1.75 0.05; O 1.40 -0.99 2.26; O 1.14 -1.46 -2.24; O -0.73 1.39 2.82; O 0.57 3.40 0.33; In -1.05 -3.20 0.89; O 1.18 -3.20 0.77", "formation_energy_eV": {"r²SCAN": 1.37, "HSE06": 1.36, "DD-PBE0": 2.0, "HISS": 2.28, "HSE06, relaxed": 1.46}, "of_which_the_images'_correction_in_r²SCAN_eV": 0.29, "a_lower_form_one_hop_away": {"hop": "the vacancy moves", "barrier_in_r²SCAN_eV": 1.93, "formation_energy_eV": {"r²SCAN": 0.83, "HSE06": 0.78, "DD-PBE0": 1.4, "HISS": 1.58, "HSE06, relaxed": 0.84}}, "formation_energy_at_the_chosen_site,_before_it_settles_eV": {"r²SCAN": 2.88, "HSE06": 2.96, "DD-PBE0": 3.6, "HISS": 4.08}}, {"charge": "+1", "starting_structures": "3, of which 3 gave electrons to the conduction band", "no_form": "r²SCAN found none here, and the hybrids weren't tried."}, {"charge": "0", "starting_structures": "35, of which 11 gave electrons to the conduction band", "trapped_electrons": {"of_the_highest_filled_level": "Sn with 5 O has 21% (and gains 0.79 e), In with 5 O has 8% (and gains 0.24 e)", "closest_of_those_metals": "Sn–In at 3.14 Å, against 3.27 in the perfect film"}, "film's_change": {"furthest_move": "O by 0.23 Å"}, "atoms_within_3.5_Å_xyz": "Sn 0.05 1.09 -1.59; Zn -0.53 -0.33 2.01; In 0.74 -1.85 -0.74; O 1.46 -0.08 2.14; O 1.77 -0.35 -2.02; In 1.46 1.87 1.39; O 1.95 1.88 -0.71; O -2.18 -1.10 1.45; O -0.38 2.80 -0.38; O -0.59 1.67 2.31; O -1.72 0.27 -2.62; O 0.45 -2.96 1.09; O -1.25 -2.73 -1.13; O 2.89 -1.51 0.06; Sn 3.38 0.31 -0.85", "trapped_electrons'_Kohn–Sham_level_eV": {"r²SCAN": -0.23, "HSE06": -0.69, "DD-PBE0": -1.33, "HISS": -1.11, "HSE06, relaxed": -0.83}, "formation_energy_eV": {"r²SCAN": 3.66, "HSE06": 3.43, "DD-PBE0": 3.46, "HISS": 3.94, "HSE06, relaxed": 3.43}}], "level_(+2/0)_from_the_conduction_edge_eV": {"r²SCAN": 1.15, "HSE06": 1.03, "DD-PBE0": 0.73, "HISS": 0.83, "HSE06, relaxed": 0.98}, "that_level_with_the_lower_forms_one_hop_away_eV": {"r²SCAN": 1.42, "HSE06": 1.33, "DD-PBE0": 1.03, "HISS": 1.18, "HSE06, relaxed": 1.3}, "stable_charge_at_the_conduction_edge,_before_any_hop": {"r²SCAN": "+2", "HSE06": "+2", "DD-PBE0": "+2", "HISS": "+2", "HSE06, relaxed": "+2"}, "those_methods_agree_on_it": true, "levels_with_every_charge_at_the_chosen_site_eV": {"(+2/0)": {"r²SCAN": 0.39, "HSE06": 0.24, "DD-PBE0": -0.07, "HISS": -0.07}}, "notes": ["At charge +2, the film doesn't go back once the defect is undone, but in r²SCAN stays 0.09 eV over where it began.", "At charge 0, in r²SCAN, the highest filled level lies over the conduction edge or within 0.3 eV of it, so in a larger cell the band may take its electrons.", "At charge 0, r²SCAN's search found a way under 0.2 eV high on which it gives electrons to the conduction band.", "At charge 0, the search also reached a form at another site that is 0.5 eV lower in r²SCAN, but only by a way on which its electrons pass through the conduction band, so that isn't counted."], "note_on_the_runs": "A run of rough relaxations has up to four, with the time of all and the steps of the longest.", "run_times": ["rough r²SCAN relaxations of a search, in our DFT code, 30 runs (144 to 145 atoms): 51 to 1,083 s each on 4 vCPUs (AMD EPYC, Intel Xeon).", "relaxations with a learned potential, and not DFT, 2 runs (144 atoms): 5 s each on one shared H100.", "r²SCAN relaxation and single point, in our DFT code, 5 runs (144 to 145 atoms): 121 to 443 s each on 8 vCPUs (AMD EPYC, Intel Xeon).", "single points in HSE06, DD-PBE0, HISS, with the search for lower states, in our DFT code, 4 runs (144 to 145 atoms): 41 to 57 s each on one H100.", "HSE06 relaxation and single point, in our DFT code, 4 runs (144 to 145 atoms): 20 to 23 s each on one H100.", "the molecule O₂ in each method, in our DFT code (2 atoms): 559 s on 8 vCPUs (Intel Xeon).", "r²SCAN force constants by finite differences, in our DFT code (145 atoms): 193 s on 8 vCPUs (AMD EPYC).", "single points in r²SCAN, HSE06, DD-PBE0, HISS, with the search for lower states, in our DFT code (145 atoms): 116 s on one H100.", "single points in HSE06, with the search for lower states, in our DFT code (145 atoms): 33 s on one H100."]}